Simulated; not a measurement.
{"material": "amorphous Mg₀.₇Al₀.₃O₁.₁₅ on monolayer MoS₂", "family": "amorphous insulators on monolayer channels", "design": {"channel": "MoS2", "host": "Mg", "guest": "Al", "share": 0.3, "nitrogen": 0}, "what": "one cell of amorphous Mg₀.₇Al₀.₃O₁.₁₅", "formula": "Al18Mg42O69", "method": "Quenched from the melt with the learned potential PET-MAD, which also gave the vibrations, and relaxed with its cell in r²SCAN (our DFT code). The gap with vibrations is from one snapshot, so its difference from the gap at rest is noisy. A gap is at Γ. It passes over one filled level for every 20 anions, and up to as many empty ones that are spread over fewer than ten atoms. The optical permittivity is from r²SCAN in VASP.", "check_against_measurements": {"summary": "This method failed its check, against 20 barriers for holes by photoemission on MoS₂ and WS₂ of one or more layers. A change of insulator was 1.31 eV off (root mean square), where 0.5 was allowed and predicting no change gives 1.28. The values were 1.0 eV off, and the worst, one each of TiO₂ and ZnO, 2.5 eV. Three changes of channel on silica were 0.95 eV off, against 0.57. Six conduction edges by internal photoemission were from 0.4 eV too low to 1.4 eV too high. These figures are from before hydrogen was tethered to the anions in the melt. The channel's gap, which the barrier for electrons subtracts, is unchecked, as are the density, the permittivity and the bonds.", "properties": {}}, "caveats": ["By our own rule, a cell is partly crystallised if its cations' strongest Bragg peak is over half a perfect crystal's. Glassy ones have 0.15 to 0.4 of it, and some lie between.", "The hybrid's gaps of these glasses can miss those of real films by about 2 eV either way. Silica's is 9.9 eV against a measured 8.9 (Afanas'ev and Stesmans, 2000)."], "quench_ps": 13.8, "partly_crystallised": false, "density_g_cm3": 2.968, "optical_permittivity_zz": 2.8, "gap_ev": {"r2scan": 3.37, "hse06": 4.359, "dielectric_dependent_pbe0": 6.098, "dielectric_dependent_pbe0_with_vibrations": 5.795}, "cations": {"Al": {"anions_around": 4.056, "median_bond_angstrom": 1.763}, "Mg": {"anions_around": 4.976, "median_bond_angstrom": 2.058}}, "largest_force_left_ev_angstrom": 0.04, "structure_from_learned_potential": {"lattice_angstrom": [[11.357, 0.0, 0.0], [0.0, 11.357, 0.0], [0.0, 0.0, 11.357]], "sites_fractional": [["O", 0.1109, 0.0991, 0.7676], ["Mg", 0.0589, 0.3818, 0.8442], ["O", 0.0187, 0.5378, 0.5599], ["Mg", 0.021, 0.119, 0.9652], ["O", 0.1647, 0.9419, 0.5143], ["O", 0.9307, 0.971, 0.9451], ["O", 0.8591, 0.1746, 0.6313], ["O", 0.8681, 0.4004, 0.2134], ["Al", 0.7159, 0.7244, 0.3765], ["Mg", 0.1088, 0.922, 0.671], ["O", 0.2539, 0.6932, 0.2136], ["O", 0.9375, 0.2406, 0.8619], ["O", 0.6789, 0.418, 0.3551], ["O", 0.6768, 0.8491, 0.0535], ["Mg", 0.6898, 0.6464, 0.6091], ["O", 0.2402, 0.8909, 0.7921], ["Mg", 0.4254, 0.3894, 0.208], ["O", 0.4694, 0.4375, 0.8452], ["Al", 0.8984, 0.8714, 0.8299], ["Mg", 0.5251, 0.1041, 0.8497], ["Al", 0.9286, 0.3156, 0.1006], ["Mg", 0.3147, 0.8654, 0.2517], ["Mg", 0.3161, 0.3299, 0.5143], ["Mg", 0.4074, 0.7457, 0.5449], ["Mg", 0.9475, 0.6347, 0.424], ["Al", 0.0999, 0.7195, 0.2451], ["O", 0.6019, 0.6635, 0.8948], ["Al", 0.1809, 0.4096, 0.062], ["Mg", 0.7851, 0.6452, 0.8859], ["Al", 0.2214, 0.0246, 0.8608], ["O", 0.33, 0.6472, 0.7717], ["O", 0.8764, 0.9924, 0.4286], ["O", 0.9604, 0.7282, 0.8577], ["O", 0.6797, 0.0464, 0.1721], ["Al", 0.0491, 0.3915, 0.5317], ["O", 0.34, 0.1218, 0.842], ["O", 0.4461, 0.9251, 0.5773], ["O", 0.0641, 0.3078, 0.6692], ["O", 0.1096, 0.1279, 0.3537], ["Al", 0.6276, 0.8182, 0.9086], ["Mg", 0.1214, 0.2943, 0.3003], ["O", 0.2597, 0.5347, 0.0153], ["O", 0.1032, 0.7393, 0.6534], ["O", 0.687, 0.9486, 0.6238], ["Mg", 0.5338, 0.6245, 0.0459], ["Mg", 0.9394, 0.5525, 0.1768], ["Mg", 0.1572, 0.7728, 0.4963], ["Mg", 0.1673, 0.7295, 0.8086], ["O", 0.5948, 0.6443, 0.4395], ["Mg", 0.0433, 0.6232, 0.968], ["O", 0.3094, 0.1493, 0.1435], ["O", 0.5226, 0.9087, 0.8312], ["O", 0.5814, 0.6627, 0.2042], ["O", 0.339, 0.0312, 0.3573], ["Mg", 0.4953, 0.9308, 0.4065], ["O", 0.4836, 0.3169, 0.5003], ["Mg", 0.2371, 0.5345, 0.347], ["O", 0.0375, 0.7745, 0.3776], ["O", 0.3046, 0.3905, 0.6793], ["Mg", 0.8012, 0.9946, 0.0594], ["Mg", 0.2063, 0.5719, 0.6398], ["O", 0.7021, 0.3568, 0.8677], ["Mg", 0.5031, 0.5943, 0.7643], ["Al", 0.5639, 0.3742, 0.9469], ["Mg", 0.3782, 0.8024, 0.8561], ["O", 0.8101, 0.5751, 0.7273], ["O", 0.8164, 0.6442, 0.2874], ["Mg", 0.0548, 0.8753, 0.0561], ["O", 0.5951, 0.4875, 0.6388], ["Al", 0.8156, 0.3471, 0.3481], ["O", 0.8014, 0.2345, 0.0554], ["O", 0.5447, 0.7299, 0.6606], ["O", 0.2407, 0.3833, 0.2011], ["O", 0.4621, 0.9547, 0.1937], ["O", 0.6599, 0.8622, 0.3225], ["O", 0.9455, 0.3291, 0.4344], ["O", 0.8029, 0.5974, 0.0546], ["O", 0.0056, 0.7047, 0.1203], ["Mg", 0.9739, 0.6288, 0.7032], ["O", 0.2112, 0.3249, 0.9304], ["O", 0.9409, 0.932, 0.6966], ["O", 0.5597, 0.4482, 0.0853], ["Mg", 0.7108, 0.103, 0.6852], ["Al", 0.6067, 0.908, 0.1791], ["Mg", 0.7275, 0.0328, 0.3467], ["O", 0.8062, 0.7297, 0.5066], ["Al", 0.2198, 0.0674, 0.4507], ["O", 0.2724, 0.6422, 0.4982], ["O", 0.5199, 0.2278, 0.9834], ["O", 0.2864, 0.1633, 0.5578], ["O", 0.4203, 0.5125, 0.333], ["Mg", 0.2965, 0.479, 0.8461], ["Mg", 0.554, 0.4727, 0.4632], ["Al", 0.485, 0.6543, 0.3224], ["O", 0.1771, 0.3857, 0.4409], ["Mg", 0.8313, 0.7535, 0.1387], ["O", 0.0678, 0.5673, 0.2962], ["Al", 0.5603, 0.8836, 0.6731], ["Al", 0.4173, 0.102, 0.24], ["Al", 0.9834, 0.1798, 0.7189], ["O", 0.0221, 0.4381, 0.0358], ["O", 0.7112, 0.1003, 0.8638], ["O", 0.4155, 0.7835, 0.37], ["Mg", 0.6325, 0.201, 0.1234], ["Al", 0.7817, 0.2284, 0.9028], ["Mg", 0.8382, 0.8949, 0.5636], ["O", 0.1072, 0.5427, 0.8075], ["Mg", 0.3386, 0.21, 0.9896], ["O", 0.1572, 0.0256, 0.9994], ["O", 0.1694, 0.7526, 0.9767], ["Mg", 0.907, 0.1556, 0.4604], ["Mg", 0.7328, 0.4296, 0.7189], ["O", 0.5499, 0.1801, 0.6946], ["Al", 0.2769, 0.6818, 0.0594], ["Mg", 0.9954, 0.9334, 0.3197], ["O", 0.5059, 0.2344, 0.2394], ["O", 0.4104, 0.7412, 0.0161], ["Mg", 0.4615, 0.1109, 0.5586], ["Mg", 0.2398, 0.2252, 0.7182], ["O", 0.7555, 0.8186, 0.8296], ["O", 0.7694, 0.2026, 0.3566], ["Mg", 0.6992, 0.5253, 0.1939], ["Mg", 0.5969, 0.2455, 0.3871], ["Mg", 0.1592, 0.0771, 0.1735], ["O", 0.9011, 0.9112, 0.1721], ["O", 0.0408, 0.214, 0.125], ["O", 0.1447, 0.9008, 0.2132], ["Mg", 0.4871, 0.3483, 0.6816], ["O", 0.5698, 0.0812, 0.4214]]}, "structure_after_r2scan": {"lattice_angstrom": [[11.161, 0.126, -0.009], [0.126, 11.391, -0.008], [-0.009, -0.008, 11.488]], "sites_fractional": [["O", 0.1138, 0.1012, 0.7544], ["Mg", 0.056, 0.3843, 0.8439], ["O", 0.9957, 0.5402, 0.555], ["Mg", 0.0353, 0.1268, 0.961], ["O", 0.1641, 0.9415, 0.5072], ["O", 0.9611, 0.9745, 0.9424], ["O", 0.8697, 0.1623, 0.621], ["O", 0.8577, 0.3973, 0.2128], ["Al", 0.6944, 0.7154, 0.3639], ["Mg", 0.1102, 0.9197, 0.663], ["O", 0.2504, 0.6917, 0.2141], ["O", 0.9379, 0.2428, 0.856], ["O", 0.6818, 0.4166, 0.368], ["O", 0.6463, 0.8213, 0.0677], ["Mg", 0.6851, 0.6504, 0.6068], ["O", 0.2394, 0.8918, 0.789], ["Mg", 0.4198, 0.3807, 0.2046], ["O", 0.4691, 0.4397, 0.8485], ["Al", 0.9124, 0.8739, 0.8343], ["Mg", 0.5302, 0.111, 0.8468], ["Al", 0.9215, 0.315, 0.0996], ["Mg", 0.305, 0.8759, 0.2484], ["Mg", 0.3186, 0.33, 0.5177], ["Mg", 0.422, 0.7435, 0.5373], ["Mg", 0.9352, 0.6357, 0.4205], ["Al", 0.0948, 0.6891, 0.2441], ["O", 0.6113, 0.6687, 0.8884], ["Al", 0.1716, 0.4031, 0.066], ["Mg", 0.794, 0.6551, 0.8923], ["Al", 0.2306, 0.0317, 0.8438], ["O", 0.3281, 0.6454, 0.7814], ["O", 0.8788, 0.9832, 0.4203], ["O", 0.972, 0.7279, 0.8588], ["O", 0.6835, 0.0394, 0.1563], ["Al", 0.044, 0.3981, 0.534], ["O", 0.348, 0.1298, 0.8242], ["O", 0.4475, 0.9271, 0.5735], ["O", 0.0619, 0.317, 0.67], ["O", 0.1027, 0.1414, 0.3641], ["Al", 0.6229, 0.8204, 0.9153], ["Mg", 0.1095, 0.3093, 0.3131], ["O", 0.2348, 0.5362, 0.0174], ["O", 0.1131, 0.7337, 0.6468], ["O", 0.6896, 0.9384, 0.6407], ["Mg", 0.5733, 0.6389, 0.0563], ["Mg", 0.9275, 0.5469, 0.1691], ["Mg", 0.1651, 0.7697, 0.4893], ["Mg", 0.1636, 0.7336, 0.8072], ["O", 0.5723, 0.6483, 0.4493], ["Mg", 0.0631, 0.6179, 0.9675], ["O", 0.3098, 0.1759, 0.1539], ["O", 0.5177, 0.909, 0.836], ["O", 0.5869, 0.6513, 0.229], ["O", 0.3366, 0.0393, 0.356], ["Mg", 0.4914, 0.9341, 0.4048], ["O", 0.4877, 0.3158, 0.5049], ["Mg", 0.2365, 0.5227, 0.35], ["O", 0.0444, 0.7653, 0.3673], ["O", 0.3078, 0.3938, 0.6799], ["Mg", 0.8027, 0.9822, 0.0337], ["Mg", 0.2259, 0.5748, 0.6451], ["O", 0.6997, 0.3572, 0.8678], ["Mg", 0.503, 0.5967, 0.7715], ["Al", 0.5605, 0.3743, 0.9522], ["Mg", 0.37, 0.798, 0.8719], ["O", 0.8092, 0.5902, 0.7326], ["O", 0.8138, 0.6405, 0.2857], ["Mg", 0.0548, 0.8684, 0.0609], ["O", 0.5955, 0.4907, 0.6419], ["Al", 0.8183, 0.3422, 0.3501], ["O", 0.7973, 0.2372, 0.0519], ["O", 0.5409, 0.7323, 0.6681], ["O", 0.2297, 0.3906, 0.2068], ["O", 0.4531, 0.9657, 0.1878], ["O", 0.6515, 0.8634, 0.3184], ["O", 0.9512, 0.3283, 0.431], ["O", 0.7835, 0.5972, 0.058], ["O", 0.0073, 0.6925, 0.1166], ["Mg", 0.9772, 0.6311, 0.6996], ["O", 0.2071, 0.3253, 0.9322], ["O", 0.9394, 0.9136, 0.6929], ["O", 0.5603, 0.4462, 0.0899], ["Mg", 0.7216, 0.0958, 0.6865], ["Al", 0.5989, 0.9132, 0.178], ["Mg", 0.7304, 0.0301, 0.3378], ["O", 0.7914, 0.7288, 0.4949], ["Al", 0.2172, 0.0715, 0.4517], ["O", 0.2854, 0.6361, 0.4971], ["O", 0.5181, 0.227, 0.9836], ["O", 0.2871, 0.1651, 0.5567], ["O", 0.4163, 0.504, 0.3299], ["Mg", 0.2933, 0.4781, 0.8516], ["Mg", 0.5496, 0.4727, 0.4683], ["Al", 0.466, 0.6504, 0.3249], ["O", 0.1776, 0.3921, 0.4505], ["Mg", 0.8182, 0.7485, 0.1404], ["O", 0.059, 0.5484, 0.2954], ["Al", 0.5529, 0.8848, 0.6787], ["Al", 0.4163, 0.111, 0.2427], ["Al", 0.9863, 0.1879, 0.7134], ["O", 0.0103, 0.4351, 0.0336], ["O", 0.7205, 0.0977, 0.8654], ["O", 0.4051, 0.7899, 0.3639], ["Mg", 0.6338, 0.1977, 0.1207], ["Al", 0.7824, 0.2295, 0.9016], ["Mg", 0.8342, 0.8893, 0.5562], ["O", 0.1082, 0.5406, 0.8047], ["Mg", 0.3248, 0.1929, 0.9874], ["O", 0.1925, 0.0608, 0.9873], ["O", 0.1824, 0.7603, 0.9767], ["Mg", 0.9247, 0.1451, 0.4493], ["Mg", 0.7324, 0.4459, 0.7322], ["O", 0.5607, 0.1795, 0.6926], ["Al", 0.2814, 0.6758, 0.0631], ["Mg", 0.9916, 0.9211, 0.3046], ["O", 0.5146, 0.2341, 0.2433], ["O", 0.4196, 0.7237, 0.0231], ["Mg", 0.4675, 0.1133, 0.5598], ["Mg", 0.2426, 0.2308, 0.7132], ["O", 0.7716, 0.8443, 0.8883], ["O", 0.777, 0.1975, 0.3503], ["Mg", 0.6937, 0.5075, 0.2067], ["Mg", 0.6022, 0.244, 0.3913], ["Mg", 0.161, 0.0949, 0.1743], ["O", 0.8947, 0.8989, 0.1577], ["O", 0.0399, 0.2167, 0.1199], ["O", 0.1414, 0.9267, 0.2026], ["Mg", 0.4932, 0.3488, 0.6856], ["O", 0.5747, 0.0795, 0.4214]]}, "run_times": ["r²SCAN and HSE06 on the channel in our DFT code, 2 runs (3 to 12 atoms): 8 to 30 s each on 16 vCPUs (AMD EPYC, Intel Xeon).", "melt, quench and vibrations of the glass with PET-MAD, 6 runs (129 atoms): 3,215 to 3,412 s each on 4 vCPUs (AMD EPYC).", "r²SCAN relaxation of the glass in our DFT code, 6 runs (129 atoms): 93 to 545 s each on 16 vCPUs (AMD EPYC, Intel Xeon).", "levels of the glass in our DFT code, once with HSE06 and twice with dielectric-dependent PBE0, 6 runs (129 atoms): 276 to 616 s each on 16 vCPUs (AMD EPYC, Intel Xeon).", "melt and quench of the film with PET-MAD, 16 runs (154 atoms): 995 to 3,412 s each on 4 vCPUs (AMD EPYC, Intel Xeon).", "relaxation of the sheet on the film with PET-MAD and D3, 16 runs (190 atoms): 307 to 845 s each on 4 vCPUs (AMD EPYC, Intel Xeon).", "r²SCAN+rVV10 relaxation of the stack in our DFT code, 16 runs (190 atoms): 71 to 178 s each on 16 vCPUs (AMD EPYC, Intel Xeon)."]}